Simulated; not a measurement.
{"formula": "La3Bi2Se", "space_group": "P-3m1", "property": "electric field gradients and quadrupole couplings", "method": {"name": "r²SCAN+rVV10", "program": "dft", "known_error": "In our tests on 74 crystals, 83 quadrupole couplings of various elements lay typically 10% from the measured ones, and within 25% four times in five, though small ones can be far off."}, "notes": ["The gradients are for atoms at rest. Vzz is the tensor's principal value of largest size. A coupling is the size of eQVzz/h, for the isotope's tabulated quadrupole moment Q (Stone, IAEA, INDC(NDS)-0833, 2021, and for Bi arXiv:2503.19488). A site's number counts its element's sites in the structure's order. The gradients are calculated with harder PAW data than usual, which can change the gradients at elements other than Bi by about a tenth.", "Spin–orbit coupling is left out, which can move the gradients at and beside Bi. In our tests it moved some heavy elements' by next to nothing, and Bi's in Bi₂Se₃ by over half."], "caution": "Some of these results are doubtful; see the notes after them.", "structure": {"cell": {"a": 4.565, "c": 11.129}, "sites": [["La", "1a", 0, 0, 0], ["La", "2d", "1/3", "2/3", 0.3482], ["Bi", "2d", "1/3", "2/3", 0.8245], ["Se", "1b", 0, 0, 0.5]], "relaxed_in": "r²SCAN+rVV10", "starting_structure": "a calculated one from the Open Quantum Materials Database"}, "values": {"sites": {"La1": {"Vzz_1e21_V_per_m2": -0.14, "asymmetry": 0.0, "isotope": "139La", "quadrupole_coupling_size_MHz": 0.698, "highest_NQR_line_MHz": 0.15}, "La2": {"Vzz_1e21_V_per_m2": 1.56, "asymmetry": 0.0, "isotope": "139La", "quadrupole_coupling_size_MHz": 7.75, "highest_NQR_line_MHz": 1.66}, "Bi": {"Vzz_1e21_V_per_m2": 2.33, "asymmetry": 0.0, "Vzz_axis": "along c", "isotope": "209Bi", "quadrupole_coupling_size_MHz": 23.8, "highest_NQR_line_MHz": 3.97}, "Se": {"Vzz_1e21_V_per_m2": -3.11, "asymmetry": 0.0}}}, "ground_state": {"method": "r²SCAN+rVV10", "program": "dft", "energy_above_hull_meV_per_atom": 16, "magnetic_order": "none"}, "notes_on_the_results": {"notes": ["By Löwdin's projections, Bi's p orbital along the axis of Vzz holds 1.28 electrons, and the two across it 1.28 each on average. These counts move charge from anions to cations, so they compare only between sites with like neighbours, and to about 0.03 electron. In our tests an imbalance of under 0.2 electron followed the gradient poorly.", "At La1, La2 and Se, a coarser mesh of k-points may change the gradient by up to a quarter, or by 0.04 × 10²¹ V/m² where it is small."]}, "run_times": {"this_property": ["r²SCAN+rVV10 single point with electric field gradients, 2 runs (6 atoms, 800 eV cutoff): 27 s (1,125 k-points) and 45 s (1,944 k-points) on 16 vCPUs (AMD EPYC).", "r²SCAN+rVV10 single point (6 atoms, 605 k-points): 24 s on 4 vCPUs (AMD EPYC).", "Together these used 21 vCPU-minutes."]}}